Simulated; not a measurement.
{"formula": "Sc3Pd4Sn", "space_group": "P4/mmm", "property": "relaxed structure and formation energy", "method": {"name": "r²SCAN", "program": "dft", "known_error": "On alloys and other crystals with few anions or none in our tests, it missed measured formation enthalpies by 0.05 eV per atom and volumes by 1.5% on average. Its competing phases and elements may have used any of our builds. Put on one zero, their energies agreed within 0.13 meV per atom in nine of ten, but about one magnetic run in fifty ended in another state."}, "notes": ["A learned potential took the relaxation's first steps, and DFT finished it. No distortion of lower symmetry was looked for, except any that an order of spins or orbitals brings, so the crystal may be unstable against one.", "The values with spin–orbit coupling rest on a further run, with no atom moved. All the others leave it out.", "The hull is built from a list of measured and predicted phases of these elements, in the same method. Most of those were relaxed by a learned potential and then loosely by DFT, which in a few left the potential's cell as it was.", "In our tests the cohesive energies of 22 transition metals missed by 0.4 eV per atom on average, and a compound carries its elements' errors in proportion.", "The states at the Fermi level are averaged over about 0.1 eV.", "A label such as Sc1 counts that element's sites, in the structure's order.", "The formation energy is relative to hcp Sc (ferromagnetic in r²SCAN, unlike the real metal; the moments lower that metal by about 40 meV per Sc atom), fcc Pd (ferromagnetic in r²SCAN, unlike the real metal; the moments lower that metal by about 10 meV per Pd atom) and grey Sn.", "Our list of phases has no other structure of this formula, so none was compared.", "r²SCAN puts grey tin, the reference for Sn, about 0.1 eV per atom too far below white tin, the metal (against the real difference in Mehl et al., arXiv:2010.07168). So a metal's formation energy can be about 0.1 eV too high for each Sn atom, as our fit to measured intermetallics also finds, with a wide scatter. That changes its energy above the hull only where elemental Sn is a competing phase."], "values": {"formation_energy_eV_per_atom": -0.868, "energy_above_hull_meV_per_atom": 38, "cohesive_energy_eV_per_atom": 4.84, "band_gap_eV": 0.0, "states_at_fermi_level_per_eV_per_atom": 0.56, "unenhanced_sommerfeld_coefficient_mJ_per_K2_per_mol_of_atoms": 1.31, "density_g_per_cm3": 7.94, "volume_Å3_per_atom": 17.75, "magnetic_order": "none", "formation_energy_with_spin_orbit_eV_per_atom": -0.864, "band_gap_with_spin_orbit_eV": 0.0, "states_at_fermi_level_with_spin_orbit_per_eV_per_atom": 0.56, "dimensions_of_bonding": 3, "is_polar": false, "nearest_neighbours_Å": {"Sc–Pd": 2.81, "Pd–Sn": 2.88}, "neighbours": {"Sc1": "8 Pd at 2.81 Å and 6 Sc (4 at 3.28 and 2 at 3.30 Å)", "Sc2": "8 Pd at 2.88 Å, 4 Sn at 3.28 Å and 2 Sc at 3.30 Å", "Sc3": "8 Pd at 2.81 Å, 4 Sc at 3.28 Å and 2 Sn at 3.30 Å", "Pd": "6 Sc (4 at 2.81 and 2 at 2.88 Å), 2 Sn at 2.88 Å and 5 Pd (1 at 3.17 and 4 at 3.28 Å)", "Sn": "8 Pd at 2.88 Å and 6 Sc (4 at 3.28 and 2 at 3.30 Å)"}, "lowest_mixture_of_other_formulas": [{"formula": "Sc2Pd2Sn", "space_group": "P4/mbm", "share_of_atoms": 0.5, "formation_energy_eV_per_atom": -0.9, "structure_is_by_analogy": true}, {"formula": "Sc3Pd5", "space_group": "Cmcm", "share_of_atoms": 0.4, "formation_energy_eV_per_atom": -0.917, "structure_is_from": "OQMD"}, {"formula": "ScPd2Sn", "space_group": "Fm-3m", "share_of_atoms": 0.1, "formation_energy_eV_per_atom": -0.888, "structure_is_from": "the Materials Project"}], "energy_above_that_mixture_meV_per_atom": 38}, "structure": {"cell": {"a": 4.641, "c": 6.594}, "sites": [["Sc", "1a", 0, 0, 0], ["Sc", "1b", 0, 0, 0.5], ["Sc", "1c", 0.5, 0.5, 0], ["Pd", "4i", 0, 0.5, 0.2407], ["Sn", "1d", 0.5, 0.5, 0.5]], "relaxed_in": "r²SCAN", "before_relaxation": {"source": "a calculated one from the Alexandria database", "space_group": "P4/mmm", "cell": {"a": 4.694, "c": 6.568}, "sites": [["Sc", "1a", 0, 0, 0], ["Sc", "1b", 0, 0, 0.5], ["Sc", "1c", 0.5, 0.5, 0], ["Pd", "4i", 0, 0.5, 0.2404], ["Sn", "1d", 0.5, 0.5, 0.5]]}}, "notes_on_the_results": {"notes": ["The relaxed crystal is itself among the listed phases, one from Alexandria.", "No lower state came from starting with parallel or opposed spins."]}, "run_times": {"relaxation_and_ground_state": ["The learned potential PET-MAD, first guess at the structure, which DFT may not use (8 atoms): 14 s on 4 vCPUs (AMD EPYC).", "r²SCAN single point, 9 runs (8 atoms): from 9 s (216 k-points, light settings) to 17 s (216 k-points, spin-polarised, light settings) on 4 vCPUs, summing to 2.1 min.", "r²SCAN single point, 2 runs (16 atoms, 108 k-points, spin-polarised, light settings): 12 to 14 s each on 16 vCPUs (AMD EPYC).", "r²SCAN relaxation (8 atoms, 256 k-points, 5 steps): 14 s on 4 vCPUs (AMD EPYC).", "r²SCAN relaxation (8 atoms, 640 k-points, 6 steps): 12 s on 16 vCPUs (AMD EPYC).", "r²SCAN single point with band energies (8 atoms, 294 k-points, bands at 157 k-points): 16 s on 4 vCPUs (AMD EPYC).", "r²SCAN single point with density of states (8 atoms, 245 k-points, 1,960-point k-mesh for the density of states): 11 s on 4 vCPUs (AMD EPYC).", "r²SCAN+SOC single point with density of states (8 atoms, 245 k-points, 1,960-point k-mesh for the density of states): 23 s on 16 vCPUs (AMD EPYC).", "Together these used 28 vCPU-minutes."]}}